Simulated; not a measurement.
{"formula": "Sr2Al6O11", "space_group": "Pnnm", "property": "vacancy", "of": {"defect": "Sr vacancy", "site": ["Sr", "4g", 0.0392, 0.1545, 0], "charge": 0}, "method": {"name": "r²SCAN supercell, relaxed in a fixed cell", "program": "dft", "known_error": "In 25 pure metals the vacancy's energy was 0.3 eV from the measured one on average and up to 1.1 eV off, and five vacancies other than O's in compounds with a gap were 0.2 to 1.1 eV too low; no alloy or metallic compound was checked, and of magnetic compounds only two oxides, whose O vacancies were 0.3 and 0.9 eV too high."}, "notes": ["Those differ slightly, which adds to the error of any difference between the runs, and can by itself fail a check.", "It is in a supercell of 152 atoms that repeats every 9.7 Å.", "In the compound the chemical potential of Sr is at most its element's, and wherever it is lower, the vacancy costs less by as much.", "Only the neutral defect was calculated, though in a crystal with a gap a charged one may cost less.", "An element's sites are numbered in the order in which the structure lists them.", "The remaining notes are on the crystal's structure and ground state.", "The gap in r²SCAN is typically 20 to 30% too narrow, by our tests."], "caution": "Some of these results are doubtful; see the notes after them.", "structure": {"cell": {"a": 4.883, "b": 21.936, "c": 8.404}, "sites": [["Sr", "4g", 0.0392, 0.1545, 0], ["Sr", "4g", 0.3818, 0.6386, 0], ["Al", "2a", 0, 0, 0], ["Al", "2c", 0, 0.5, 0], ["Al", "4e", 0, 0, 0.3331], ["Al", "8h", 0.0085, 0.4256, 0.321], ["Al", "8h", 0.1191, 0.286, 0.2054], ["O", "4g", 0.062, 0.2966, 0], ["O", "4g", 0.3294, 0.4551, 0], ["O", "4g", 0.3267, 0.0558, 0], ["O", "8h", 0.0033, 0.6537, 0.3187], ["O", "8h", 0.0246, 0.7843, 0.2629], ["O", "8h", 0.1504, 0.9513, 0.163], ["O", "8h", 0.1773, 0.5482, 0.1583]], "relaxed_in": "r²SCAN", "starting_structure": "a measured one from the Crystallography Open Database"}, "values": {"formation_energy_with_its_atom_put_in_its_element_eV": 10.07, "the_same_with_no_atom_moved_eV": 11.41, "element_as": "fcc Sr (space group Fm-3m, ferromagnetic in r²SCAN, unlike the real metal; the moments lower that metal by about 8 meV per Sr atom)", "change_of_net_moment_muB": null}, "ground_state": {"method": "r²SCAN", "program": "dft", "energy_above_hull_meV_per_atom": 0, "magnetic_order": "none"}, "notes_on_the_results": {"notes": ["Of the sites that DFT relaxed, the cheapest is Sr1.", "Relaxing moves the nearest atoms: 9 O by 0.05 to 0.22 Å outwards.", "It has no moment. A state with 2.0 μB lies 0.09 eV lower in this cell. It was set aside, since it lies higher once each has its estimated correction for band filling. That estimate is rough for such a vacancy, so its moment is unsure. The crystal's gap in r²SCAN is 4.93 eV, and the vacancy leaves 2.0 holes in the valence band or near it. Electrons or holes crowd the band of so small a cell, and an estimate of that, 0.36 eV, has been taken off the energy. Even so, the vacancy's energy can lie 0.5 eV from a lone one's.", "Many real oxides, nitrides and halides trap a hole on one or two anions beside a cation's vacancy, and a functional without exact exchange tends to spread it. So such a vacancy's empty levels may lie much deeper in the gap, and nothing here shows that it is a shallow acceptor.", "A learned potential (PET-OMat) gave DFT its first guesses, and found no other low minimum by pushing the atoms around this vacancy. Eight further starting structures for DFT had a new bond between two of the vacancy's anions. Those gave no clearly lower form. Also relaxed: Sr2 from its first guess, 0.21 eV higher, but 0.07 eV lower without our estimates for crowded bands (its largest move is O's 0.29 Å); Sr2 from a starting structure with bonded anions, 1.43 eV higher (its largest move is O's 1.39 Å and its shortest new contact is O–O at 1.52 Å); Sr1 from a starting structure with bonded anions, 1.49 eV higher (its largest move is O's 0.67 Å and its shortest new contact is O–O at 1.52 Å); Sr1 from a starting structure with bonded anions, 2.09 eV higher."]}, "run_times": {"this_property": ["Choice of a supercell: 1 s on 16 vCPUs (Intel Xeon).", "The learned potential PET-OMat, relaxations of a supercell with a vacancy (151 atoms, 2 defect positions): 4.9 min on 16 vCPUs (Intel Xeon).", "r²SCAN relaxation in a fixed cell, 22 runs (4 k-points): from 42 s (152 atoms, 6 steps) to 3.0 min (151 atoms, spin-polarised, 7 steps) on 16 vCPUs (AMD EPYC), summing to 38 min.", "r²SCAN single point, 26 runs: from 21 s (76 atoms, 24 k-points) to 2.7 min (151 atoms, 12 k-points, spin-polarised) on 16 vCPUs (AMD EPYC), summing to 32 min.", "r²SCAN single point (76 atoms, 8 k-points): 43 s on 4 vCPUs (Intel Xeon Platinum 8259CL).", "r²SCAN single point, 7 runs (151 atoms, 4 k-points, spin-polarised): 2.9 to 5.7 min each on 16 vCPUs (AMD EPYC), summing to 28 min.", "r²SCAN single point (151 atoms, 4 k-points, spin-polarised): 16 min on 32 vCPUs (AMD EPYC).", "r²SCAN single point, with its SCF unconverged (151 atoms, 4 k-points, spin-polarised): 12 min on 16 vCPUs (AMD EPYC).", "Together these used 40 vCPU-hours.", "Its runs, timed or not, include those on the perfect crystal, but not any shared ones behind its element's energy."]}}